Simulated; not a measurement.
{"formula": "Ba7SrAu3", "space_group": "Cm", "property": "Bader charges", "method": {"name": "r²SCAN+rVV10, with Bader's analysis of the density", "program": "our DFT code", "known_error": "In our tests on over 100 crystals, our DFT code's and VASP's mean charges of an element differed by 0.01 e in the median, and by about 0.3 e at most, in perchlorates, where our DFT code's match a calculation with all the electrons."}, "notes": ["Sites are numbered by element in the order of the structure's list, and are given only where an element's atoms differ by 0.05 e or more.", "A Bader charge is not an oxidation state: in a salt it's usually smaller, and in an alloy it also counts how the atoms share the space.", "Our own script averages the atoms' charges, and gives any maximum of the density on a bond between two like atoms of a non-metal or metalloid to those atoms.", "Electrons between the atoms, as in an electride, count as an atom's unless the density has a maximum there.", "The values leave out spin–orbit coupling."], "caution": "The crystal's structure or ground state is in some doubt; see the notes after the results.", "structure": {"cell": {"a": 15.038, "b": 9.28, "c": 10.989, "beta": 133.14}, "sites": [["Ba", "2a", 0, 0, 0], ["Ba", "2a", 0.0963, 0, 0.6775], ["Ba", "2a", 0.5013, 0, 0.0038], ["Ba", "4b", 0.2588, 0.2548, 0.5105], ["Ba", "4b", 0.3434, 0.2443, 0.1706], ["Sr", "2a", 0.6007, 0, 0.6715], ["Au", "2a", 0.5513, 0, 0.3432], ["Au", "4b", 0.2961, 0.2523, 0.8367]], "relaxed_in": "r²SCAN+rVV10", "starting_structure": "a calculated one from the Alexandria database"}, "values": {"mean_charges_e": {"Ba": 0.65, "Sr": 0.77, "Au": -1.76}, "charges_of_unlike_sites_e": {"Ba1": 0.58, "Ba2": 0.61, "Ba3": 0.89, "Ba4": 0.61, "Ba5": 0.61}, "mean_basin_volumes_Å3": {"Ba": 52.2, "Sr": 44.0, "Au": 49.8}, "electrons_outside_the_atoms_per_formula_unit": 0.02}, "ground_state": {"method": "r²SCAN+rVV10", "program": "our DFT code", "energy_above_hull_meV_per_atom": 19, "magnetic_order": "ferromagnetic", "kind_of_order_is_decided_in_this_method": false}, "notes_on_the_results": {"notes": ["The density has maxima away from the nuclei, whose 0.02 electrons per formula unit belong to no atom.", "The remaining notes are on the crystal's structure and ground state.", "The magnetic order is undecided, since no order with opposed spins was tried. DFT often gives a metal weak moments that the real one lacks, so this one's may not be real."]}, "run_times": {"this_property": ["Our DFT code, r²SCAN+rVV10 single point with Bader charges (11 atoms, 180 k-points, spin-polarised): 25 min on 16 vCPUs (AMD EPYC)."]}}